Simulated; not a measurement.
{"formula": "Cs2CuNbSe4", "space_group": "Fddd", "property": "infrared spectrum", "method": {"name": "r²SCAN+rVV10, from the harmonic vibrations at Γ and the Born charges, with the response to a field in r²SCAN", "program": "dft", "known_error": "In our tests of r²SCAN on 200 measured infrared and Raman lines of 41 crystals, half of the frequencies were within 1.6% and nine in ten within 7%, soft ones worst, but no intensity was compared with a measurement."}, "notes": ["By symmetry, the optical modes are 4Ag + 6B1g + 7B2g + 7B3g, seen in Raman spectra alone; 5B1u + 6B2u + 6B3u, seen in infrared spectra alone; and 4Au, seen in neither.", "Only a few kinds of bond are examined in naming a mode's motion, so it may also stretch others.", "The lines are at their harmonic, transverse frequencies. Stability away from Γ wasn't calculated. Intensities are areas, averaged over directions and for a mole of the formula as it's written. A relative one has the largest as 100, and is null where symmetry forbids the line. Brackets give the direction of the field that is absorbed. Only the main shares of the kinetic energy are given.", "The remaining notes are on the crystal's structure and ground state.", "r²SCAN+rVV10 puts Cu's and Ag's filled d levels too high, so such a compound's gap is typically 0.6 to 1.1 eV too narrow, and can close."], "caution": "Some of these results are doubtful; see the notes after them.", "values": {"infrared_active_lines": 17, "strongest_line_cm-1": 321, "its_intensity_km_per_mol": 304, "total_intensity_km_per_mol": 638, "highest_polar_longitudinal_frequency_cm-1": 337, "lines": [{"frequency_cm-1": 16, "symmetry": "B3g", "relative_intensity": null, "raman_active": true, "kinetic_energy": "Se 46%, Cs 34%"}, {"frequency_cm-1": 22, "symmetry": "B2g", "relative_intensity": null, "raman_active": true, "kinetic_energy": "Se 48%, Cs 25%"}, {"frequency_cm-1": 40, "symmetry": "B3u (∥ a)", "relative_intensity": 0, "raman_active": false, "kinetic_energy": "Se 68%, Cs 31%"}, {"frequency_cm-1": 45, "symmetry": "B3g", "relative_intensity": null, "raman_active": true, "kinetic_energy": "Se 66%, Cs 29%"}, {"frequency_cm-1": 46, "symmetry": "B1g", "relative_intensity": null, "raman_active": true, "kinetic_energy": "Se 48%, Cs 22%, Cu 17%"}, {"frequency_cm-1": 49, "symmetry": "B2u (∥ b)", "relative_intensity": 1, "raman_active": false, "kinetic_energy": "Cs 82%"}, {"frequency_cm-1": 53, "symmetry": "B2g", "relative_intensity": null, "raman_active": true, "kinetic_energy": "Cs 96%"}, {"frequency_cm-1": 56, "symmetry": "Ag", "relative_intensity": null, "raman_active": true, "kinetic_energy": "Cs 94%"}, {"frequency_cm-1": 57, "symmetry": "B1g", "relative_intensity": null, "raman_active": true, "kinetic_energy": "Cs 78%"}, {"frequency_cm-1": 58, "symmetry": "B3u (∥ a)", "relative_intensity": 0, "raman_active": false, "kinetic_energy": "Cs 72%, Se 28%"}, {"frequency_cm-1": 60, "symmetry": "B3g", "relative_intensity": null, "raman_active": true, "kinetic_energy": "Cs 64%, Se 35%"}, {"frequency_cm-1": 62, "symmetry": "B1u (∥ c)", "relative_intensity": 13, "raman_active": false, "kinetic_energy": "Cs 58%, Se 22%"}, {"frequency_cm-1": 65, "symmetry": "Au", "relative_intensity": null, "raman_active": false, "kinetic_energy": "Cs 99%"}, {"frequency_cm-1": 68, "symmetry": "B2u (∥ b)", "relative_intensity": 15, "raman_active": false, "kinetic_energy": "Cs 67%, Se 21%"}, {"frequency_cm-1": 70, "symmetry": "B3g", "relative_intensity": null, "raman_active": true, "kinetic_energy": "Cs 72%, Se 16%"}, {"frequency_cm-1": 70, "symmetry": "B2g", "relative_intensity": null, "raman_active": true, "kinetic_energy": "Cs 73%, Se 21%"}, {"frequency_cm-1": 70, "symmetry": "B3u (∥ a)", "relative_intensity": 10, "raman_active": false, "kinetic_energy": "Cs 60%, Se 25%"}, {"frequency_cm-1": 79, "symmetry": "B1g", "relative_intensity": null, "raman_active": true, "kinetic_energy": "Se 76%, Cu 20%"}, {"frequency_cm-1": 79, "symmetry": "B1u (∥ c)", "relative_intensity": 1, "raman_active": false, "kinetic_energy": "Se 70%, Cu 20%"}, {"frequency_cm-1": 87, "symmetry": "B2g", "relative_intensity": null, "raman_active": true, "kinetic_energy": "Se 67%, Cu 27%"}, {"frequency_cm-1": 90, "symmetry": "B2u (∥ b)", "relative_intensity": 0, "raman_active": false, "kinetic_energy": "Se 65%, Cu 19%"}, {"frequency_cm-1": 100, "symmetry": "Au", "relative_intensity": null, "raman_active": false, "kinetic_energy": "Se 99%"}, {"frequency_cm-1": 102, "symmetry": "Ag", "relative_intensity": null, "raman_active": true, "kinetic_energy": "Se 94%"}, {"frequency_cm-1": 102, "symmetry": "B2u (∥ b)", "relative_intensity": 1, "raman_active": false, "kinetic_energy": "Se 72%, Nb 23%"}, {"frequency_cm-1": 104, "symmetry": "B1u (∥ c)", "relative_intensity": 0, "raman_active": false, "kinetic_energy": "Se 76%, Nb 21%"}, {"frequency_cm-1": 106, "symmetry": "B1g", "relative_intensity": null, "raman_active": true, "kinetic_energy": "Se 73%, Nb 24%"}, {"frequency_cm-1": 108, "symmetry": "B2g", "relative_intensity": null, "raman_active": true, "kinetic_energy": "Se 74%, Nb 22%"}, {"frequency_cm-1": 144, "symmetry": "B3u (∥ a)", "relative_intensity": 3, "raman_active": false, "kinetic_energy": "Se 54%, Cu 34%"}, {"frequency_cm-1": 146, "symmetry": "B3g", "relative_intensity": null, "raman_active": true, "kinetic_energy": "Se 52%, Cu 36%"}, {"frequency_cm-1": 159, "symmetry": "Ag", "relative_intensity": null, "raman_active": true, "kinetic_energy": "Se 100%"}, {"frequency_cm-1": 159, "symmetry": "Au", "relative_intensity": null, "raman_active": false, "kinetic_energy": "Se 100%"}, {"frequency_cm-1": 165, "symmetry": "B1u (∥ c)", "relative_intensity": 2, "raman_active": false, "kinetic_energy": "Cu 52%, Se 46%", "motion": "stretches Cu–Se"}, {"frequency_cm-1": 166, "symmetry": "B1g", "relative_intensity": null, "raman_active": true, "kinetic_energy": "Cu 52%, Se 46%", "motion": "stretches Cu–Se"}, {"frequency_cm-1": 166, "symmetry": "B2g", "relative_intensity": null, "raman_active": true, "kinetic_energy": "Cu 53%, Se 45%", "motion": "stretches Cu–Se"}, {"frequency_cm-1": 166, "symmetry": "B2u (∥ b)", "relative_intensity": 2, "raman_active": false, "kinetic_energy": "Cu 53%, Se 45%", "motion": "stretches Cu–Se"}, {"frequency_cm-1": 178, "symmetry": "B3u (∥ a)", "relative_intensity": 3, "raman_active": false, "kinetic_energy": "Se 48%, Cu 47%", "motion": "stretches Cu–Se"}, {"frequency_cm-1": 178, "symmetry": "B3g", "relative_intensity": null, "raman_active": true, "kinetic_energy": "Se 49%, Cu 46%", "motion": "stretches Cu–Se"}, {"frequency_cm-1": 250, "symmetry": "Au", "relative_intensity": null, "raman_active": false, "kinetic_energy": "Se 100%", "motion": "stretches Nb–Se"}, {"frequency_cm-1": 251, "symmetry": "Ag", "relative_intensity": null, "raman_active": true, "kinetic_energy": "Se 100%", "motion": "stretches Nb–Se"}, {"frequency_cm-1": 318, "symmetry": "B2u (∥ b)", "relative_intensity": 37, "raman_active": false, "kinetic_energy": "Nb 57%, Se 42%", "motion": "stretches Nb–Se"}, {"frequency_cm-1": 321, "symmetry": "B3u (∥ a)", "relative_intensity": 100, "raman_active": false, "kinetic_energy": "Nb 63%, Se 34%", "motion": "stretches Nb–Se"}, {"frequency_cm-1": 321, "symmetry": "B1u (∥ c)", "relative_intensity": 22, "raman_active": false, "kinetic_energy": "Nb 56%, Se 43%", "motion": "stretches Nb–Se"}, {"frequency_cm-1": 321, "symmetry": "B2g", "relative_intensity": null, "raman_active": true, "kinetic_energy": "Nb 56%, Se 43%", "motion": "stretches Nb–Se"}, {"frequency_cm-1": 324, "symmetry": "B3g", "relative_intensity": null, "raman_active": true, "kinetic_energy": "Nb 62%, Se 35%", "motion": "stretches Nb–Se"}, {"frequency_cm-1": 326, "symmetry": "B1g", "relative_intensity": null, "raman_active": true, "kinetic_energy": "Nb 54%, Se 44%", "motion": "stretches Nb–Se"}]}, "structure": {"origin_choice": 2, "cell": {"a": 5.773, "b": 14.454, "c": 25.259}, "sites": [["Cs", "16g", 0.125, 0.125, 0.4461], ["Cu", "8a", 0.125, 0.125, 0.125], ["Nb", "8b", 0.125, 0.125, 0.625], ["Se", "32h", 0.1219, 0.2796, 0.9295]], "relaxed_in": "r²SCAN+rVV10", "starting_structure": "a measured one from the Crystallography Open Database"}, "ground_state": {"method": "r²SCAN+rVV10", "program": "dft", "energy_above_hull_meV_per_atom": 0, "magnetic_order": "none"}, "notes_on_the_results": {"notes": ["The Born charges, as means over directions and each element's atoms, are 1.35 for Cs, 0.22 for Cu, 2.15 for Nb and −1.27 for Se. A line's dipole needn't follow from the mean Born charges, since their principal values run from 1.12 to 3.69 for Nb and from −2.51 to −0.49 for Se.", "The lowest vibration at Γ, at 16 cm⁻¹, is too near zero to tell whether the crystal would distort."]}, "run_times": {"this_property": ["r²SCAN+rVV10 finite-difference Γ-point phonons with their ground state (16 atoms, 45 k-points): 2.5 min on 16 vCPUs (AMD EPYC).", "r²SCAN DFPT permittivity and Born charges with their ground state (16 atoms, 45 k-points, further k-points of its own for the field's response): 34 s on 16 vCPUs (AMD EPYC).", "Together these used 48 vCPU-minutes."]}}